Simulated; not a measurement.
{"material": "amorphous SiO₂/largely crystalline HfO₂ with an oxide layer of 75% Na and 25% Dy", "family": "dipole layers between amorphous silica and largely crystalline hafnia", "design": {"dopant": "Na", "codopant": "Dy", "share": 25}, "added_cations_1e14_per_cm2": {"Dy": 1.81, "Na": 5.44}, "method": "Learned potentials made this structure. NEP89 quenched the two films, and PET-MAD relaxed them, and then, with every mass set to 25 u, melted the middle of the stack at 5000 K, held it at 3200 K for 4.5 ps, cooled it to 1400 K in 9 ps and then to 100 K, and relaxed it. r²SCAN in our DFT code at 500 eV (PAW, Γ point, dipole correction) then relaxed it for up to 12 steps, towards 0.12 eV/Å. Atoms tagged 0 stayed where the potentials put them, and those tagged 2 moved as one body. The undoped stacks' and crystalline oxides' values were calculated beforehand in our DFT code, with the same PAW files. A threshold shift is the vacuum step of a blank, which is the same stack with a layer of HfO₂, less this stack's. The learned potential is poor for open 4f shells, so it melted Y in place of Dy, and only the DFT relaxation tells the two apart. There Dy is trivalent, with its 4f electrons held in the core, so their levels are left out of the gap.", "check_against_measurements": "This method missed its check: for six elements, differences between mean shifts were 0.32 V off, where 0.25 was allowed and predicting no change gives 0.44. That supports a large change's direction, and not its size. The other quantities are unchecked. Measured with Dy alone, in other stacks: about −0.25 V from a 1 nm cap, of which an unknown share reached the interface (Van Elshocht et al., Journal of Vacuum Science and Technology B 27, 209, 2009). No measured shift was compared for Na.", "limits": "There is no silicon channel, gate metal or fixed charge, and the layer was put at the interface by hand. The potentials have no explicit long-range electrostatics. PET-MAD's energies favour large dipoles more than r²SCAN's do, so it probably exaggerates differences between layers. The slab's free faces can set its gap. The melt's height is fixed by an assumed volume for each oxide, which the added thickness mostly repeats.", "note": "This is one small glass. Its step scatters from glass to glass by 0.6 to 1.2 V, depending on the layer, so only the mean of many is a prediction. A state's shares are as our DFT code divides it among the atoms, and another division would give other shares.", "caution": "Some of these results are doubtful; see the notes after them.", "zero_of_the_shifts": "The blank only adds HfO₂ to HfO₂, which should shift nothing, yet its vacuum step lies 0.26 ± 0.05 V from that of the stack with no layer, for an unknown cause. So the zero of these shifts is unsure by about that much, and those from the blank were mostly more negative than the measured ones.", "threshold_shift_of_all_cells_V": {"mean": -1.34, "standard_error": 0.082, "cells": 127, "mean_from_the_stack_with_no_layer": -1.087}, "r2SCAN": {"vacuum_step_hafnia_less_silica_eV": -0.284, "slab_gap_eV": 4.043, "highest_filled_state_shares": {"Si": 0.0, "O": 0.95, "Hf": 0.04, "Dy": 0.0, "Na": 0.0}, "lowest_empty_state_shares": {"Si": 0.04, "O": 0.54, "Hf": 0.24, "Dy": 0.08, "Na": 0.1}, "threshold_shift_V": -0.983, "largest_force_left_eV_per_angstrom": 0.107, "dopants": {"Dy": {"effective_coordination_number": 4.81, "oxygen_bond_angstrom": 2.255, "share_of_its_oxygens_on_Si": 0.4, "share_of_its_oxygens_on_Hf": 0.6}, "Na": {"effective_coordination_number": 4.36, "oxygen_bond_angstrom": 2.436, "share_of_its_oxygens_on_Si": 0.52, "share_of_its_oxygens_on_Hf": 0.56}}, "Si_O_Si_bridges": 45, "oxygens_on_one_Si": 7, "O_O_bonds": 0}, "structure_from_the_learned_potentials": {"cell_angstrom": [10.5, 10.5, 28.0], "elements": "Si O Si O O O O O O Si O O Si O O O Si O O O Si O O O Si O O O O O Si O Si Si Si Si Si Si O O O O O Si Si O O O Si O O Si O Si Si O O Si O Si O O O O Si O O O O O Si O O O O Hf O O O O Hf O O Hf O Hf Hf O O O O O Hf O Hf O Hf O Hf Hf Hf O Hf O Hf O Hf O Hf O O Hf O O Hf O Hf O O O O O O Hf Hf Hf Hf O O O O Hf O O O O O O O O O Hf O O O O Dy O Dy Na Na O Na Na O Na Na O", "tags": "11010110011110111000000011111010111100011100100100101001100110111001000112222112122212121111211211121212221122211211221112111221122222221111221211111111111111", "positions_angstrom": [[8.275, 2.722, 11.401], [9.641, 2.878, 18.197], [9.562, 9.841, 6.304], [10.238, 8.346, 11.918], [8.583, 8.67, 5.696], [9.822, 2.311, 11.429], [1.721, 1.768, 11.826], [3.155, 3.699, 7.86], [9.185, 4.072, 5.6], [1.919, 5.212, 12.675], [2.89, 0.285, 9.889], [3.614, 0.131, 12.522], [7.995, 7.505, 9.34], [2.905, 9.26, 7.592], [3.073, 8.2, 9.97], [5.965, 3.818, 9.506], [2.35, 9.402, 9.185], [1.441, 1.63, 7.295], [7.373, 2.01, 5.779], [2.531, 6.176, 7.31], [7.741, 3.559, 6.231], [5.068, 5.57, 7.589], [2.299, 7.861, 5.369], [6.284, 1.317, 8.051], [3.121, 1.056, 11.333], [1.213, 2.948, 9.567], [9.594, 7.087, 9.426], [3.234, 4.264, 12.821], [5.092, 2.728, 13.468], [8.574, 0.166, 7.321], [5.912, 7.382, 12.794], [7.752, 3.458, 7.886], [3.53, 6.89, 10.767], [6.835, 2.6, 8.904], [4.506, 3.511, 12.182], [6.568, 2.344, 14.064], [7.122, 0.737, 6.794], [2.515, 6.272, 5.692], [0.587, 4.054, 7.315], [4.12, 2.364, 11.085], [7.683, 2.326, 12.842], [3.553, 5.629, 9.727], [2.121, 0.061, 5.391], [1.067, 1.28, 5.726], [6.651, 4.906, 10.562], [4.037, 5.784, 5.215], [10.129, 0.573, 5.392], [0.741, 9.237, 9.574], [3.575, 5.255, 8.144], [0.416, 9.106, 6.816], [4.925, 6.988, 14.061], [7.108, 8.424, 6.395], [8.078, 4.268, 11.022], [5.492, 5.781, 6.029], [1.964, 9.177, 6.266], [8.342, 8.907, 10.201], [5.55, 4.658, 11.74], [1.657, 3.068, 8.031], [7.347, 8.009, 7.955], [0.803, 2.885, 11.111], [6.997, 6.34, 9.893], [6.373, 9.893, 6.236], [2.385, 6.575, 11.898], [0.883, 4.356, 11.768], [10.003, 8.439, 10.345], [0.985, 2.749, 5.017], [1.237, 5.369, 5.144], [7.532, 1.864, 10.212], [6.233, 7.219, 5.763], [6.572, 4.59, 5.703], [0.334, 4.105, 5.714], [7.27, 6.502, 12.79], [7.293, 8.215, 15.554], [2.442, 8.085, 21.162], [0.679, 3.152, 22.977], [4.191, 6.972, 21.449], [5.937, 5.565, 20.963], [0.732, 0.949, 19.296], [4.38, 1.754, 19.252], [7.696, 0.345, 22.914], [5.64, 0.012, 18.91], [4.187, 3.156, 22.976], [0.686, 0.343, 22.92], [4.185, 1.721, 21.451], [3.872, 9.599, 18.853], [0.691, 6.969, 21.456], [4.868, 2.746, 17.618], [7.683, 3.155, 22.973], [8.927, 5.723, 16.976], [6.933, 3.329, 15.252], [6.649, 9.159, 17.829], [6.658, 3.858, 18.005], [9.434, 4.304, 22.55], [9.035, 10.067, 14.727], [5.867, 5.578, 18.839], [2.43, 0.308, 20.966], [9.314, 0.897, 18.541], [10.258, 7.541, 15.24], [7.208, 10.299, 16.004], [2.433, 4.304, 22.551], [2.689, 6.263, 18.284], [5.935, 2.836, 21.156], [0.175, 9.431, 15.8], [4.184, 5.596, 22.917], [0.681, 1.718, 21.448], [4.198, 8.404, 22.977], [8.005, 7.58, 17.453], [1.303, 7.577, 19.058], [5.936, 4.306, 22.545], [7.691, 8.404, 22.975], [5.942, 8.088, 21.154], [5.08, 7.722, 15.88], [4.314, 6.838, 19.367], [9.434, 5.564, 20.97], [0.124, 5.545, 15.779], [5.917, 1.067, 17.196], [9.444, 9.557, 22.546], [9.445, 8.086, 21.162], [1.279, 5.097, 17.315], [6.174, 6.534, 17.121], [8.495, 1.334, 16.627], [0.696, 8.401, 22.983], [7.582, 6.777, 19.278], [1.956, 9.621, 19.12], [8.35, 3.436, 16.745], [7.687, 1.72, 21.444], [5.944, 9.554, 22.546], [1.417, 9.918, 17.281], [4.078, 4.586, 18.162], [5.939, 0.312, 20.963], [7.682, 5.597, 22.923], [7.691, 6.972, 21.45], [4.188, 0.345, 22.919], [2.432, 2.832, 21.165], [9.44, 0.311, 20.959], [2.428, 5.56, 20.967], [3.347, 6.987, 16.599], [3.552, 2.414, 16.161], [1.521, 10.302, 14.615], [4.815, 9.615, 15.698], [0.685, 5.593, 22.928], [2.443, 9.554, 22.551], [7.568, 1.177, 19.377], [9.433, 2.839, 21.157], [1.414, 5.486, 14.154], [9.829, 3.78, 15.379], [8.545, 8.164, 13.517], [6.525, 8.883, 12.847], [3.62, 0.609, 14.781], [1.483, 2.655, 17.687], [9.932, 4.966, 18.97], [9.2, 9.375, 17.464], [9.919, 1.666, 14.089], [6.564, 10.267, 11.147], [6.353, 0.827, 14.496], [1.829, 8.897, 12.775], [3.488, 4.746, 15.261], [4.922, 7.251, 11.462]]}, "structure_after_r2SCAN": {"cell_angstrom": [10.5, 10.5, 28.0], "elements": "Si O Si O O O O O O Si O O Si O O O Si O O O Si O O O Si O O O O O Si O Si Si Si Si Si Si O O O O O Si Si O O O Si O O Si O Si Si O O Si O Si O O O O Si O O O O O Si O O O O Hf O O O O Hf O O Hf O Hf Hf O O O O O Hf O Hf O Hf O Hf Hf Hf O Hf O Hf O Hf O Hf O O Hf O O Hf O Hf O O O O O O Hf Hf Hf Hf O O O O Hf O O O O O O O O O Hf O O O O Dy O Dy Na Na O Na Na O Na Na O", "tags": "11010110011110111000000011111010111100011100100100101001100110111001000112222112122212121111211211121212221122211211221112111221122222221111221211111111111111", "positions_angstrom": [[8.458, 2.566, 11.35], [9.983, 2.344, 17.95], [9.562, 9.841, 6.304], [10.437, 8.001, 11.759], [8.583, 8.67, 5.696], [9.994, 2.082, 11.442], [1.926, 1.628, 11.788], [3.155, 3.699, 7.86], [9.185, 4.072, 5.6], [2.152, 4.969, 12.66], [2.979, 0.199, 9.808], [3.801, -0.122, 12.357], [8.089, 7.397, 9.246], [2.905, 9.26, 7.592], [3.014, 8.1, 10.006], [6.17, 3.813, 9.696], [2.381, 9.334, 9.17], [1.441, 1.63, 7.295], [7.373, 2.01, 5.779], [2.531, 6.176, 7.31], [7.741, 3.559, 6.231], [5.068, 5.57, 7.589], [2.299, 7.861, 5.369], [6.284, 1.317, 8.051], [3.299, 0.897, 11.249], [1.263, 2.884, 9.567], [9.71, 7.046, 9.179], [3.412, 3.963, 12.721], [5.219, 2.334, 13.412], [8.574, 0.166, 7.321], [6.044, 7.093, 12.598], [7.752, 3.458, 7.886], [3.564, 6.788, 10.745], [6.885, 2.596, 8.95], [4.723, 3.234, 12.144], [6.716, 1.965, 13.972], [7.122, 0.737, 6.794], [2.515, 6.272, 5.692], [0.587, 4.054, 7.315], [4.347, 2.141, 10.991], [7.814, 2.132, 12.764], [3.533, 5.542, 9.722], [2.121, 0.061, 5.391], [1.067, 1.28, 5.726], [6.958, 4.945, 10.843], [4.037, 5.784, 5.215], [10.129, 0.573, 5.392], [0.774, 9.231, 9.531], [3.575, 5.255, 8.144], [0.416, 9.106, 6.816], [5.244, 6.574, 13.909], [7.108, 8.424, 6.395], [8.382, 4.132, 11.062], [5.492, 5.781, 6.029], [1.964, 9.177, 6.266], [8.459, 8.736, 10.215], [5.771, 4.398, 11.903], [1.657, 3.068, 8.031], [7.347, 8.009, 7.955], [0.944, 2.727, 11.123], [7.195, 6.158, 9.723], [6.373, 9.893, 6.236], [2.552, 6.392, 11.96], [1.018, 4.192, 11.8], [10.107, 8.286, 10.224], [0.985, 2.749, 5.017], [1.237, 5.369, 5.144], [7.712, 1.766, 10.135], [6.233, 7.219, 5.763], [6.572, 4.59, 5.703], [0.334, 4.105, 5.714], [7.324, 6.13, 12.172], [7.588, 7.684, 15.285], [2.821, 7.532, 20.927], [1.058, 2.599, 22.742], [4.57, 6.419, 21.214], [6.316, 5.012, 20.728], [1.106, 0.465, 19.091], [4.779, 1.224, 19.005], [8.074, -0.208, 22.679], [5.996, -0.52, 18.669], [4.566, 2.603, 22.74], [1.065, -0.21, 22.685], [4.564, 1.168, 21.216], [4.188, 9.1, 18.564], [1.07, 6.416, 21.22], [5.27, 2.243, 17.382], [8.062, 2.602, 22.738], [9.216, 5.156, 16.852], [6.996, 2.847, 15.271], [6.821, 8.558, 17.488], [7.048, 3.324, 17.899], [9.812, 3.751, 22.315], [9.299, 9.541, 14.427], [6.239, 5.065, 18.621], [2.808, -0.245, 20.73], [9.701, 0.36, 18.278], [10.418, 7.032, 15.141], [7.503, 9.8, 15.742], [2.812, 3.751, 22.316], [3.037, 5.713, 18.106], [6.314, 2.283, 20.92], [0.411, 8.936, 15.59], [4.563, 5.042, 22.682], [1.06, 1.165, 21.213], [4.576, 7.851, 22.742], [8.31, 7.035, 17.182], [1.658, 7.042, 18.845], [6.315, 3.752, 22.31], [8.07, 7.851, 22.74], [6.321, 7.535, 20.919], [5.392, 7.283, 15.76], [4.68, 6.311, 19.139], [9.813, 5.011, 20.735], [0.4, 5.034, 15.676], [6.296, 0.537, 16.967], [9.823, 9.004, 22.311], [9.824, 7.533, 20.927], [1.608, 4.538, 17.159], [6.526, 5.971, 16.865], [8.855, 0.839, 16.319], [1.075, 7.848, 22.748], [7.923, 6.294, 19.035], [2.304, 9.096, 18.926], [8.655, 2.921, 16.568], [8.065, 1.167, 21.209], [6.323, 9.001, 22.31], [1.564, 9.379, 17.136], [4.447, 4.063, 17.908], [6.318, -0.241, 20.728], [8.061, 5.044, 22.687], [8.07, 6.418, 21.215], [4.567, -0.208, 22.684], [2.811, 2.279, 20.93], [9.819, -0.242, 20.724], [2.806, 5.007, 20.732], [3.671, 6.487, 16.436], [3.861, 1.89, 16.016], [1.755, 9.86, 14.452], [5.099, 9.158, 15.427], [1.064, 5.04, 22.692], [2.822, 9.001, 22.316], [7.955, 0.579, 19.107], [9.812, 2.286, 20.922], [1.743, 5.175, 14.173], [10.049, 3.346, 15.122], [8.808, 7.693, 13.326], [6.818, 8.485, 12.779], [3.854, 0.164, 14.617], [1.946, 2.146, 17.612], [10.281, 4.366, 18.779], [9.376, 8.918, 17.173], [10.18, 1.211, 13.955], [6.761, 10.17, 11.373], [6.648, 0.399, 14.246], [1.978, 8.725, 12.503], [3.744, 4.234, 15.217], [5.006, 7.146, 11.324]]}, "notes_on_the_results": {"known_limit": "Where our DFT code holds a lanthanide's 4f shell in the core, it uses pslibrary's PAW files with an added f projector. That projector was set by agreement with VASP, so a repeat in VASP isn't wholly independent. "}, "run_times": ["melt and quench of 2 cells with the learned potential PET-MAD, 64 runs (158 atoms): 2,603 to 5,170 s each on 4 vCPUs (AMD EPYC, Intel Xeon).", "r²SCAN relaxation in our DFT code, 127 runs (158 atoms): 119 to 779 s each on 16 vCPUs (AMD EPYC, Intel Xeon).", "HSE06 single point in our DFT code, 4 runs (158 atoms): 431 to 1,361 s each on 16 vCPUs (AMD EPYC, Intel Xeon)."]}